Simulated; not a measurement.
{"formula": "Ta2NbIr", "space_group": "Ama2", "property": "electric field gradients and quadrupole couplings", "method": {"name": "r²SCAN", "program": "dft", "known_error": "These runs use's own PAW data, which differ from the ground state's."}, "notes": ["The gradients are for atoms at rest. Vzz is the tensor's principal value of largest size. A coupling is the size of eQVzz/h, for the isotope's tabulated quadrupole moment Q (Stone, IAEA, INDC(NDS)-0833, 2021). A site's number counts its element's sites in the structure's order.", "Spin–orbit coupling is left out, which can move the gradients at and beside Ta and Ir. In our tests it moved some heavy elements' by next to nothing, and Bi's in Bi₂Se₃ by over half."], "caution": "Some of these results are doubtful; see the notes after them.", "values": {"sites": {"Ta1": {"Vzz_1e21_V_per_m2": 12.7, "asymmetry": 0.0, "isotope": "181Ta", "quadrupole_coupling_size_MHz": 971, "highest_NQR_line_MHz": 208}, "Ta2": {"Vzz_1e21_V_per_m2": 16.3, "asymmetry": 0.18, "isotope": "181Ta", "quadrupole_coupling_size_MHz": 1252, "highest_NQR_line_MHz": 267}, "Nb": {"Vzz_1e21_V_per_m2": 7.8, "asymmetry": 0.16, "isotope": "93Nb", "quadrupole_coupling_size_MHz": 60.3, "highest_NQR_line_MHz": 10.0}, "Ir": {"Vzz_1e21_V_per_m2": -2.02, "asymmetry": 0.63, "Vzz_axis": "at 63° to its shortest bond (to Ta)", "isotope": "191Ir", "quadrupole_coupling_size_MHz": 39.9, "highest_NQR_line_MHz": 21.2}}}, "structure": {"cell": {"a": 5.159, "b": 7.263, "c": 7.263}, "sites": [["Ta", "4a", 0, 0, 0], ["Ta", "4b", 0.25, 0.125, 0.3744], ["Nb", "4b", 0.25, 0.3747, 0.1247], ["Ir", "4b", 0.25, 0.2517, 0.7497]], "relaxed_in": "r²SCAN", "starting_structure": "a calculated one from the Open Quantum Materials Database"}, "ground_state": {"method": "r²SCAN", "program": "dft", "energy_above_hull_meV_per_atom": 0, "magnetic_order": "none"}, "notes_on_the_results": {"notes": ["At Ir, a coarser mesh of k-points changes the gradient by 5%.", "By Löwdin's projections in the DFT code, Ir's d orbitals hold 7.79 electrons, and dxy + dx²−y² − (dxz + dyz)/2 − dz² is 0.00, with z along the axis of Vzz. These counts move charge from anions to cations, so they compare only between sites with like neighbours, and to about 0.03 electron. A positive imbalance makes Vzz more positive, but uneven p orbitals, which aren't counted, often outweigh it.", "The gradient at Ir is less sure than the known error says.", "At Ta1, Ta2 and Nb, a coarser mesh of k-points may change the gradient by up to a quarter, or by 0.04 × 10²¹ V/m² where it is small."]}, "run_times": {"this_property": ["r²SCAN single point with electric field gradients (8 atoms, 2,816 k-points): 2.4 min on 4 vCPUs (Intel Xeon).", "r²SCAN single point with electric field gradients on a coarser k-mesh as a check (8 atoms, 1,372 k-points): 3.2 min on 4 vCPUs (Intel Xeon).", "r²SCAN single point (8 atoms, 640 k-points): 65 s on 4 vCPUs (Intel Xeon).", "Together these used 27 vCPU-minutes."]}}